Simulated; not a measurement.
{"film": "amorphous SiO₂ of low density", "guest": "Ta", "method": "Plane-wave PAW DFT in our DFT code, at Γ, in fixed periodic cells with one added atom of the guest. Many starts were proposed by a learned potential, and r²SCAN found every structure here, with a cutoff of 330 eV, coarse grids and a held total spin. Energies are single points at those structures, with a free spin and the program's search for lower electronic states, in r²SCAN, r²SCAN+rVV10 and PBEsol at 570 eV, and in HSE06 and DD-PBE0 at 510 eV. (The cutoffs are smooth, and the program's warnings quote their upper ends, 10% higher.) Another method may prefer another site, spin or path than r²SCAN's. DD-PBE0 is PBE0 with 1/ε∞ of exact exchange, here 0.51. A full shell with a wide gap was tested for a magnetic state only in r²SCAN. There is no spin–orbit coupling, and no thermal or zero-point term. A cell's highest filled and lowest empty Kohn–Sham levels are given where they lie at the guest, shifted for its images, which can put them outside the gap.", "cells": "The film is modelled by 5 periodic cells, with no surface, which were chosen from 12 for a low energy and a wide gap. Each was built from chosen groups, with no dangling bond, by Wooten, Winer and Weaire's bond switching on our own rough springs, at a chosen 1.8 g/cm³, so its chemistry is assumed, and a deposited film has more defects. The learned potential PET-MAD-S 1.6 then relaxed each, with or without a brief anneal, and kept whichever of 60 or more local disturbances lowered it, and r²SCAN+rVV10 relaxed it to zero stress. This record uses 2 of them.", "check_against_measurements": "We found no measured energy of solution or charge level to check these against. Ten ions' bonds in silica, two silicate glasses and As₂Se₃ were a mean of 3.7% from those in X-ray absorption, and mostly too long, which missed our mark of 3%. The measured ions have compensating charges nearby, which these lack, and six are in a glass of another composition.", "known_errors": "Cells scatter by a median 0.14 eV, and in 10 trials another seed's first search moved the stablest energy by a mean of 0.15 eV (each about 6% of a typical one), and at worst by 0.65 eV. In cells four times as large, 9 energies at charge +1 moved by a mean of 0.02 eV (about 1%), 16 at +2 by 0.10 eV (2%), and 10 at higher charges by 0.25 eV (5%), and at worst by 0.53 eV. About a tenth of charged sites have a potential that is centred away from the guest, and can be further off. VASP's r²SCAN, at the same structures, differed from 21 energies of solution by a mean of 0.04 eV (1.5%). A search twice as hard found a site over 0.1 eV lower for 16 of 81 charges, and ended that much higher for 3. Real films have rarer and deeper sites, and other defects, than a few small cells do, and their density may differ.", "film_alone": {"atoms_in_a_cell": {"Si": 36, "O": 72}, "density_g_per_cm3": 1.97, "r²SCAN_permittivity_at_Γ_as_a_median_of_three_cells": {"static": 3.31, "optical": 1.98}, "gap_at_Γ_eV": {"r²SCAN": 6.48, "r²SCAN+rVV10": 6.36, "PBEsol": 5.73, "HSE06": 7.53, "DD-PBE0": 10.99}}, "definitions": "An energy of solution is that of moving one atom from its own crystal (bcc Ta, relaxed in each semilocal method on a dense mesh), or from the vacuum, to the lowest site found in a cell. Any electrons go to or from the middle of that method's gap. A real contact sets another Fermi level, and each eV higher adds the charge × 1 eV, so a negative energy needn't mean that the metal dissolves. A charge is the whole cell's, and needn't be the guest's oxidation state. Its images are corrected by Kumagai and Oba's scheme. Charges from 0 to +2 were tried. A learned potential relaxed over 100 starts in a cell, in its voids and its bonds, and at each charge r²SCAN relaxed the lowest few and some others. The guest replaces no atom, so a slow reaction with the film could end lower. A charge has values only if r²SCAN leaves no loose electron, hole or spin in the film in at least half of the cells, though the film's own bonds may take up or give a pair of electrons. A level under 0 or over the gap lies in a band. Two of the film's atoms count as bonded up to 0.33 Å over their covalent radii's sum, unless both are Si, Ge, B or P and they share two or more N, O or C neighbours. A bond is listed as broken or made only if their distance also changes by over 0.5 Å, and a metal's contacts with metals, Si or Ge aren't listed.", "stablest_charge_at_mid-gap": {"r²SCAN": "+1", "r²SCAN+rVV10": "+1", "PBEsol": "+1", "HSE06": "+1", "DD-PBE0": "+1"}, "its_mean_energy_of_solution_eV": {"from_its_crystal": {"r²SCAN": 3.39, "r²SCAN+rVV10": 3.38, "PBEsol": 3.38}, "from_the_free_atom": {"r²SCAN": -4.53, "r²SCAN+rVV10": -4.92, "PBEsol": -5.55, "HSE06": -4.49, "DD-PBE0": -4.29}}, "references'_moments_μB": {"the_free_atom": 3.0}, "mean_charge_levels_over_the_valence_edge_eV": {"r²SCAN": {"+2/+1": 1.31, "+1/0": 3.32}, "r²SCAN+rVV10": {"+2/+1": 1.38, "+1/0": 3.28}, "PBEsol": {"+2/+1": 0.92, "+1/0": 3.17}, "HSE06": {"+2/+1": 2.11, "+1/0": 4.32}, "DD-PBE0": {"+2/+1": 4.44, "+1/0": 6.42}}, "methods_agree_on": {"the_stablest_charge": true, "the_sign_from_its_crystal": true, "the_sign_from_the_free_atom": true}, "by_charge": {"0": {"mean_from_its_crystal_eV": {"r²SCAN": 3.47, "r²SCAN+rVV10": 3.49, "PBEsol": 3.69}, "mean_from_the_free_atom_eV": {"r²SCAN": -4.45, "r²SCAN+rVV10": -4.82, "PBEsol": -5.24, "HSE06": -3.94, "DD-PBE0": -3.36}, "r²SCAN_lowest_sites": {"cell 1": {"from_its_crystal_eV": 3.55, "film's_bonds_changed": {"broken": {"Si–O": 3}}, "neighbours_Å": "O 1.88, O 1.92, O 1.92, O 2.16, Si 2.49", "guest's_Bader_charge_e": 2.22, "cell's_moment_μB": 1.0, "guest's_Hirshfeld_moment_μB": 0.27, "highest_filled_level": {"over_the_film's_valence_edge_eV": 3.7, "share_on_the_guest": 0.21}, "lowest_empty_level": {"over_the_film's_valence_edge_eV": 5.1, "share_on_the_guest": 0.32}, "atoms_within_3.6_Å_of_the_guest_xyz": "O 0.34 1.61 -0.90; O -1.82 -0.50 -0.34; O 0.55 0.33 1.80; O 0.37 -2.13 0.12; Si 1.56 -1.53 -1.19; Si 0.33 1.39 3.01; Si -2.75 -1.71 -0.88; Si 0.47 2.39 -2.31; Si 0.48 -3.22 1.33"}, "cell 2": {"from_its_crystal_eV": 3.38, "film's_bonds_changed": {"broken": {"Si–O": 5}, "made": {"Si–Si": 1, "Si–O": 1}}, "neighbours_Å": "O 1.89, O 1.93, O 1.93, O 1.94, O 2.37, Si 2.75", "guest's_Bader_charge_e": 2.76, "cell's_moment_μB": 1.0, "guest's_Hirshfeld_moment_μB": 0.18, "highest_filled_level": {"over_the_film's_valence_edge_eV": 3.57, "share_on_the_guest": 0.16}, "lowest_empty_level": {"over_the_film's_valence_edge_eV": 5.03, "share_on_the_guest": 0.36}, "atoms_within_3.6_Å_of_the_guest_xyz": "O 1.06 -0.74 -1.38; O 0.91 0.79 1.50; O 0.19 1.69 -0.91; O -1.75 -0.37 -0.75; O -1.66 -0.16 1.68; Si 0.60 -2.49 0.99; Si -2.79 -0.30 0.45; Si 2.10 -0.30 -2.54; Si 1.06 0.55 3.09; Si 1.19 2.48 -1.90; O 2.24 1.34 -2.47"}}}, "+1": {"mean_from_its_crystal_eV": {"r²SCAN": 3.39, "r²SCAN+rVV10": 3.38, "PBEsol": 3.38}, "mean_from_the_free_atom_eV": {"r²SCAN": -4.53, "r²SCAN+rVV10": -4.92, "PBEsol": -5.55, "HSE06": -4.49, "DD-PBE0": -4.29}, "r²SCAN_lowest_sites": {"cell 1": {"from_its_crystal_eV": 3.7, "charge_correction_in_that_eV": 0.5, "film's_bonds_changed": {"broken": {"Si–O": 3}}, "neighbours_Å": "O 1.86, O 1.87, O 1.87, O 2.15", "guest's_Bader_charge_e": 2.49, "cell's_moment_μB": 0.0, "guest's_Hirshfeld_moment_μB": 0.01, "highest_filled_level": {"over_the_film's_valence_edge_eV": 1.1, "share_on_the_guest": 0.29}, "lowest_empty_level": {"over_the_film's_valence_edge_eV": 2.65, "share_on_the_guest": 0.18}, "atoms_within_3.6_Å_of_the_guest_xyz": "O 0.32 1.56 -0.95; O -1.77 -0.52 -0.33; O 0.56 0.41 1.74; O 0.57 -2.07 0.17; Si 1.62 -1.72 -1.17; Si 0.34 1.46 3.00; Si -2.76 -1.71 -0.89; Si 0.49 2.41 -2.34; Si 0.52 -3.22 1.41"}, "cell 2": {"from_its_crystal_eV": 3.07, "charge_correction_in_that_eV": 0.43, "film's_bonds_changed": {"broken": {"Si–O": 3}, "made": {"Si–Si": 1}}, "neighbours_Å": "O 1.87, O 1.88, O 1.90, O 2.20, O 2.50, Si 2.58", "cell's_moment_μB": 0, "highest_filled_level": {"over_the_film's_valence_edge_eV": 0.0, "share_on_the_guest": 0.33}, "lowest_empty_level": {"over_the_film's_valence_edge_eV": 3.91, "share_on_the_guest": 0.54}, "atoms_within_3.6_Å_of_the_guest_xyz": "O 1.79 0.53 0.15; O -0.67 1.23 1.26; O -1.70 -0.25 -0.80; O 0.53 -2.08 -0.50; O 0.55 -0.55 -2.37; Si -0.08 -1.40 2.17; Si 0.96 -2.14 -2.13; Si -1.39 0.99 2.73; Si 2.70 1.60 0.96; Si -0.41 -3.29 0.19; O -0.79 -2.78 1.66; O -1.15 -0.61 3.08; Si -2.69 0.13 -2.04"}}}, "+2": {"mean_from_its_crystal_eV": {"r²SCAN": 5.31, "r²SCAN+rVV10": 5.19, "PBEsol": 5.33}, "mean_from_the_free_atom_eV": {"r²SCAN": -2.61, "r²SCAN+rVV10": -3.12, "PBEsol": -3.6, "HSE06": -2.83, "DD-PBE0": -3.24}, "r²SCAN_lowest_sites": {"cell 1": {"from_its_crystal_eV": 5.31, "charge_correction_in_that_eV": 1.79, "film's_bonds_changed": {"broken": {"Si–O": 2}}, "neighbours_Å": "O 1.81, O 1.81, O 2.07, O 2.24, O 2.28", "guest's_Bader_charge_e": 2.56, "cell's_moment_μB": 1.0, "guest's_Hirshfeld_moment_μB": 0.38, "highest_filled_level": {"over_the_film's_valence_edge_eV": -0.39, "share_on_the_guest": 0.32}, "lowest_empty_level": {"over_the_film's_valence_edge_eV": 1.25, "share_on_the_guest": 0.34}, "atoms_within_3.6_Å_of_the_guest_xyz": "O -0.69 1.60 0.50; O 1.46 0.45 -0.98; O -0.10 -1.41 1.51; O -0.63 -1.62 -1.41; O -2.24 -0.39 -0.06; Si 1.24 -0.42 2.25; Si -2.24 -1.11 -1.56; Si -1.67 2.95 0.38; O 0.44 0.44 3.36; Si 2.60 1.34 -1.79; Si -1.28 -2.48 2.04; Si -3.22 -0.40 1.38"}, "cell 2": {"from_its_crystal_eV": 5.31, "charge_correction_in_that_eV": 1.85, "film's_bonds_changed": {"broken": {"Si–O": 2}}, "neighbours_Å": "O 1.88, O 1.94, O 2.13, O 2.19, O 2.22, O 2.22", "guest's_Bader_charge_e": 2.58, "cell's_moment_μB": 1.0, "guest's_Hirshfeld_moment_μB": 0.79, "highest_filled_level": {"over_the_film's_valence_edge_eV": 0.38, "share_on_the_guest": 0.66}, "lowest_empty_level": {"over_the_film's_valence_edge_eV": 2.37, "share_on_the_guest": 0.32}, "atoms_within_3.6_Å_of_the_guest_xyz": "O 1.20 1.38 -0.43; O -0.87 -1.39 1.05; O -1.90 0.93 -0.24; O 0.17 -1.33 -1.73; O -0.50 1.31 1.73; O 1.51 -1.46 0.74; Si 0.34 -2.32 1.60; Si -2.16 1.58 1.39; O -2.43 -1.34 -1.35; Si -2.75 0.23 -1.56; Si -1.26 -2.28 -1.92; Si 0.84 1.64 2.74; Si 2.12 2.59 0.24; Si 1.17 -0.83 -3.04; O 1.45 0.18 3.05; O 0.57 0.63 -3.34"}}}}, "doubts": ["The cells are too small for a higher charge, which may be stabler."], "run_times": ["the guest's starting places, by geometry alone, 2 runs: 9 to 10 s each on 4 vCPUs (AMD EPYC 9755).", "relaxations with a learned potential, and not DFT, 12 runs (109 atoms): 4 to 16 s each on one shared H100.", "relaxations at each charge, in r²SCAN at the searches' cutoff, in our DFT code, 2 runs (109 atoms): 151 to 168 s each on one H100.", "single points in r²SCAN, then r²SCAN+rVV10, then PBEsol, with the search for lower states, in our DFT code, 8 runs (108 to 109 atoms): 68 to 1,357 s each on 8 vCPUs (AMD EPYC, AMD EPYC 9755, Intel Xeon).", "single points in HSE06, then DD-PBE0, with the search for lower states, in our DFT code, 2 runs (108 atoms): 13 to 14 s each on one H200.", "single points in HSE06, then DD-PBE0, with the search for lower states, in our DFT code, 6 runs (109 atoms): 30 to 61 s each on one H100.", "relaxations of the film with the guest taken out, in r²SCAN at the searches' cutoff, in our DFT code, 2 runs (108 atoms): 385 to 587 s each on 4 vCPUs (AMD EPYC 9755).", "relaxations at each charge, in r²SCAN at the searches' cutoff, in our DFT code (109 atoms): 1,588 s on 4 vCPUs (AMD EPYC 9755).", "single points in r²SCAN, with the search for lower states, in our DFT code (108 atoms): 127 s on 8 vCPUs (AMD EPYC 9755).", "the free atom in r²SCAN, in our DFT code (1 atoms): 185 s on 8 vCPUs (Intel Xeon).", "the free atom in r²SCAN+rVV10, in our DFT code (1 atoms): 312 s on 8 vCPUs (Intel Xeon).", "the free atom in PBEsol, in our DFT code (1 atoms): 91 s on 8 vCPUs (AMD EPYC).", "the free atom in HSE06, in our DFT code (1 atoms): 146 s on 8 vCPUs (AMD EPYC).", "the free atom in DD-PBE0, in our DFT code (1 atoms): 603 s on 8 vCPUs (AMD EPYC 9755).", "the guest's own crystal, relaxed in r²SCAN, in our DFT code (1 atoms): 25 s on 8 vCPUs (Intel Xeon).", "the guest's own crystal, relaxed in r²SCAN+rVV10, in our DFT code (1 atoms): 25 s on 8 vCPUs (Intel Xeon).", "the guest's own crystal, relaxed in PBEsol, in our DFT code (1 atoms): 19 s on 8 vCPUs (AMD EPYC)."]}